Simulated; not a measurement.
{"formula": "SmPO4", "space_group": "P2_1/c", "property": "the electronic and static permittivities, Born charges and optical vibrations at Γ", "method": {"name": "the dielectric response, starting from the crystal as relaxed in PBEsol", "program": "our DFT code", "run_in": "PBEsol", "as_run": ["Our DFT code calculated the response to a field and the vibrations at Γ by perturbation theory in PBEsol, for the relaxed crystal."], "by_quantity": ["birefringence: PBEsol, of the electrons alone, at long wavelengths; in size", "refractive index: PBEsol, of the electrons alone, at long wavelengths"], "in_general": "Perturbation theory gives the electronic permittivity and, except in most magnets, the Born charges. Where it can't take the ground state's functional, another stands in. Harmonic vibrations give the ions' part. Against measurements, r²SCAN's electronic permittivity was typically 5% off (HSE06's 2%), at worst 31% high or 66% low, and the top frequency 3%. Across 120 crystals, r²SCAN's static permittivity was typically 4% off below 20, and 21% above. Our DFT code gives the electrons' response and force constants. A repeat uses VASP. Our own scripts take slopes where runs give only forces or Berry phases, impose symmetry and sum rules, find the modes, and apply Gonze and Lee's formulas.", "caveats": ["Our PAW files hold the 4f electrons of Sm in the core, as those of a trivalent ion, so its 4f moments and levels are left out unless a method treats that shell by name."]}, "notes": ["Our DFT code calculated the response to a field and the vibrations at Γ by perturbation theory in PBEsol, for the relaxed crystal."], "values": {"electronic_permittivity": 3.57, "static_permittivity": 11.6, "refractive_index": 1.891, "birefringence": 0.077, "lowest_optical_vibration_at_Γ_in_cm⁻¹": 86, "highest_vibration_at_Γ_without_the_longitudinal_shift_in_cm⁻¹": 1080, "highest_vibration_at_Γ_with_the_longitudinal_shift_in_cm⁻¹": 1155}, "structure": {"cell": {"a": 6.321, "b": 6.881, "c": 8.013, "beta": 125.93}, "sites": [["Sm", "4e", 0.1847, 0.1556, 0.2826], ["P", "4e", 0.3101, 0.6615, 0.1975], ["O", "4e", 0.1157, 0.6648, 0.6166], ["O", "4e", 0.186, 0.502, 0.2504], ["O", "4e", 0.3414, 0.6024, 0.0268], ["O", "4e", 0.4076, 0.2111, 0.1213]], "relaxed_in": "PBEsol", "starting_structure": "a measured one from the Crystallography Open Database"}, "notes_on_the_results": {"notes": ["Electronic permittivity ε∞, with the ions held: 3.47 along b, and from 3.48 to 3.77 in the plane of a and c, with a mean of 3.57. Well below the gap and above the vibrations, the mean gives a refractive index of 1.891, and the birefringence is 0.077.", "Born charges in e, as means over directions: Sm +4.10, P +3.58 (principal values +3.23, +3.37 and +4.15), O1 −1.94 (principal values −2.58, −1.76 and −1.50), O2 −1.93 (principal values −2.84, −1.91 and −1.04), O3 −1.93 (principal values −2.72, −1.85 and −1.21), O4 −1.88 (principal values −2.67, −1.95 and −1.02).", "Static permittivity, with the ions free and the cell held: 10.2 along b, and from 10.7 to 13.9 in the plane of a and c, with a mean of 11.6. Of the 8.02 that the ions add to the mean, 1.25 comes from the vibration at 184 cm⁻¹ (kinetic energy 64% O and 26% Sm), 1.22 from that at 204 cm⁻¹ (61% O and 35% Sm) and 1.07 from that at 164 cm⁻¹ (68% O and 23% Sm). The lowest vibration that adds 0.1 or more is at 91 cm⁻¹ (85% Sm and 12% O), and adds 0.14. The polar vibrations' mean frequency, weighted by what each adds and taken over inverse squares, is 179 cm⁻¹.", "Optical vibrations at Γ, without the longitudinal shift, run from 86 to 1080 cm⁻¹, and number 69. The lowest one's kinetic energy is 75% Sm and 21% O, and the highest one's 59% O and 41% P. With the field that a long polar wave brings, the highest frequency in any direction is 1155 cm⁻¹."]}, "run_times": {"this_calculation": ["Our DFT code, PBEsol DFPT Γ-point phonons, permittivity and Born charges with their ground state (24 atoms, 36 k-points): 3.6 min on 16 vCPUs (AMD EPYC)."]}}